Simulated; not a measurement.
{"formula": "Ta2VMn", "space_group": "P4/mmm", "property": "optical response and colour of a metal", "method": {"name": "r²SCAN", "program": "dft", "known_error": "In our tests on 21 metals, its reflectance near 633 nm missed the measured one by 4 percentage points in the median, but by 19 to 28 in copper, TiN and AuAl₂, and in an earlier test by 38 in VN."}, "notes": ["The spectrum is that of independent particles, without local fields or spin–orbit coupling. The free electrons' damping isn't calculated, but taken as 0.1 eV. The transitions between bands are smeared by 0.1 eV, and their lifetimes, which would smooth peaks and dips, are left out.", "A reflectance is a flat surface's at normal incidence, and the colour is that of its mirror reflection in daylight. They and ε are means over polarisations. The film is free-standing and has that mean ε, and the sunlight is AM1.5G. The sphere is far smaller than the wavelength, and a value for a range is a mean over photon energy.", "These are the figures of the magnetic order that is given, and can change much with that order. The plasma energy and colour can be far off if the moments are false.", "The lowest plasmon is taken as the first energy at which ε₁ rises through zero with an ε₂ under 2, or under 5 if that zero is sharp. The strongest peak of energy loss can lie far higher. Over 8 eV ε₁ often grazes zero, so the plasmon can be many eV wide, and another zero could have counted. Its energy hasn't been tested against measurement.", "The remaining notes are on the crystal's structure and ground state.", "r²SCAN can give a metal moments that are too large, or that the real one lacks, and can choose the wrong order."], "values": {"unscreened_plasma_energy_of_free_electrons_eV": 5.26, "polarisation_of_plasmon_and_onset": "none, as they are those of the mean ε", "lowest_plasmon_eV": 22.37, "interband_onset_eV": null, "reflectance_percent": {"450 nm": 54, "550 nm": 56, "633 nm": 54, "650 nm": 54}, "permittivity_at_633_nm": {"ε1": 3.9, "ε2": 24}, "interband_ε2": {"0.5 eV": 84, "0.75 eV": 48, "1 eV": 37, "1.25 eV": 32, "1.5 eV": 24, "2 eV": 24, "3 eV": 21, "5 eV": 16}, "colour_CIELAB": {"L*": 79, "a*": -1, "b*": 1, "C*": 2}, "sunlight_absorbed_by_an_opaque_piece_percent": 38, "daylight_through_a_10_nm_film_percent": 18, "width_of_hyperbolic_range_eV": 0.0, "absorption_of_a_small_sphere_in_water_um2_per_um3": {"400 to 700 nm": 11, "700 to 1350 nm": 4.9}, "mean_interband_ε2_from_800_to_2500_nm": 41}, "structure": {"cell": {"a": 4.378, "c": 3.113}, "sites": [["Ta", "2e", 0, 0.5, 0.5], ["V", "1a", 0, 0, 0], ["Mn", "1c", 0.5, 0.5, 0]], "relaxed_in": "r²SCAN", "starting_structure": "a calculated one from the Alexandria database"}, "ground_state": {"method": "r²SCAN", "program": "dft", "energy_above_hull_meV_per_atom": 106, "magnetic_order": "antiferromagnetic"}, "notes_on_the_results": {"notes": ["The free electrons' plasma energy is 5.26 eV (5.3 across c and 5.2 along c). The mean ε₁ first rises through zero at 1.67 eV, but with an ε₂ of 23 that is too damped to count as a plasmon. The lowest zero that is sharp, or has little loss, is the plasmon at 22.37 eV.", "Up to 8 eV, the mean ε₂ of the transitions between bands has a local peak of 18 at 4.8 eV. It is already over 1 at 0.3 eV, the lowest energy that is looked at, so no onset is given. A clear window, in which it stays under 1 just above the plasmon, is looked for only where the plasmon lies under 5 eV.", "The absorption of a small sphere of it in water has no strong, clear peak between 0.5 and 5 eV, but rises to 32 μm² per μm³ by 5 eV. The sphere's plasmon needs ε₁ near −3.5 and a small ε₂.", "From 2.41 eV to 3.25 eV, ε₁ is negative for one polarisation and positive for another, and that is the widest of several such stretches. But to count as hyperbolic it has to be larger in size than ε₂ in both, and no such range is 0.05 eV wide. Within that stretch it comes nearest at 2.72 eV, where ε is 3.5 + 21i across c and −2.4 + 22i along c."]}, "run_times": {"this_property": ["r²SCAN single point with independent-particle optics (8 atoms, 720 k-points, 180-point k-mesh for the optics, 133 bands, k·p interpolation between the k-points, spin-polarised): 3.4 min on 4 vCPUs (Intel Xeon)."]}}